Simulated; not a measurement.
{"step": "cyclo[CH(Si)CHCHCHCH]* → (Cp)* + Si*", "abbreviations": {"Cp": "cyclopentadienyl, C5H5"}, "face": "Mo₃Si(110)", "about": "Part of a network of reactions for the thermal atomic layer deposition of Mo3Si on itself. The slab was cut from the crystal at rev-vdW-DF2's lattice (a = 4.891 Å), and is 6.7 Å thick, with its lowest 44% of atoms held and Si outermost. In rev-vdW-DF2 it had the lowest surface energy of 15 endings of 5 low-index faces that aren't polar, each in its smallest cell, at chemical potentials midway between those of the film's equilibria with its two neighbouring solids. In rev-vdW-DF2's tests of this slab with Cl, CO and an adatom, a finer k-mesh than the energies' moved an energy of adsorption by up to 0.008 eV (0.5%), a wider cell (where the site was the same) by 0.005 eV (0.3%), and more held layers by 0.05 eV (3.1%), where the percentages are of those energies' mean size.", "method": "Plane-wave PAW DFT in our DFT code. rev-vdW-DF2 made the structures and vibrations, from starts that learned potentials proposed, and r²SCAN+rVV10, optB88-vdW and RPBE are single points on those structures. optB88-vdW is close kin to rev-vdW-DF2, so their agreement shows little, and RPBE has no dispersion, so it binds large fragments too weakly. A star marks what is adsorbed. Each fragment is alone in its cell on a clean face, where a film that grows is crowded and rough. Energies are electronic, with no zero-point energy unless they say so. The slab is Mo48Si24, with its lowest 32 atoms held, in a cell of 1.35 nm² by 25 Å, with a dipole correction. Its k-mesh is 2×2 shifted for structures and 3×3 shifted for energies, which are extrapolated from a Gaussian smearing of 0.2 eV. Each energy had a search for lower electronic states. rev-vdW-DF2's also tested for a magnet, and the other methods have spin only where it found one. Wavenumbers are with the slab held still, so by the reduced mass the stretch of a bond to one of its atoms is too low, by up to about half where that atom is much the lighter. Reactants and products are each at their lowest found, and apart, from runs that aren't among those timed here. Atoms count as bonded within 1.22 times the sum of their covalent radii plus 0.1 Å, and hollows of different stacking aren't told apart.", "search": "The learned potential PET-MAD began 18 scans and 40 guesses with the bonds half made, and refined the lowest, which it also tried at 24 other places. Another learned potential climbed from 32 copies of the lowest tops. DFT tried 4 of the lowest paths, and a lower one may exist. Moves between sites and conformers are taken to be faster than the step. One calculator jumped between all these structures, which is the likely cause of any warning on its trajectory's energy.", "known_errors": ["Against 15 barriers of small molecules on Ru, Rh, Ir and NiAl, derived from measurements (three are those of functionals that match molecular beams, one of them RPBE), the mean absolute error was 0.41 eV (46% of the mean size) in rev-vdW-DF2, 0.50 (55%) in r²SCAN+rVV10, 0.35 (39%) in optB88-vdW and 0.16 (18%) in RPBE. On average rev-vdW-DF2 put the 7 from the gas 0.56 eV (77%) too low, the 5 splittings on the surface 0.29 eV (31%) too low and the 3 recombinations 0.28 eV (22%) too high. In rev-vdW-DF2, 29 differences between them of over 0.2 eV (0.87 on average) were 58% off, and 86% had the right sign. So rev-vdW-DF2 missed our pass mark (0.2 eV and 25%, with differences under 50% off and 85% right in sign). RPBE met it. Trends between faces are barely tested. No measured case had a halogen, a precursor or a large ligand, or was on Mo or a silicide.", "A random 162 steps were searched again on PET-MAD alone, about three times as hard and from another seed. In rev-vdW-DF2 its top was over 0.1 eV lower (about 14% of a typical barrier) in 24, and that much higher in 11. Only 10 of the lower ones were converged saddles that lead to the products, and those were at most 0.5 eV lower.", "As a test of the program alone, VASP made r²SCAN+rVV10 single points on the same structures for 1099 steps of smaller fragments without spin. Its barriers differed from our DFT code's by a mean 0.004 eV (0.6% of their mean size), and by at most 0.03."], "outcome": "The top is a saddle that was converged on DFT's forces, with a negative curvature along its mode. DFT relaxations from its two sides gave the structures before and after it. Those could stop at 0.05 eV/Å, so either may be a shelf and no true minimum.", "top_above_the_reactants_eV": {"rev-vdW-DF2": 0.22, "r²SCAN+rVV10": 0.25, "optB88-vdW": 0.32, "RPBE": 0.44, "range": "0.22 eV, 72% of their mean size (0.10 eV without RPBE)"}, "reaction_energy_eV": {"rev-vdW-DF2": -0.42, "r²SCAN+rVV10": -0.38, "optB88-vdW": -0.33, "RPBE": -0.07, "range": "0.35 eV, 117% of their mean size (0.09 eV without RPBE)", "signs": "agree"}, "rates": {"about": "By transition-state theory, at kT/h over the highest in free energy of the top and the two sides, with no tunnelling, diffusion or count of equivalent paths. Where two fragments meet, a constant is per site, and is to be multiplied by both coverages. The adsorbate's atoms vibrate harmonically on a rigid slab, with imaginary modes and those under 50 cm⁻¹ raised to that, which understates the entropy of what is loosely bound.", "°C": [200, 300, 400], "forward": {"rev-vdW-DF2_zero_point_change_to_the_top_eV": -0.03, "rev-vdW-DF2_prefactor_over_the_top_at_300_°C_per_s": "1.8e+12", "log10_rate_constant_per_s": {"rev-vdW-DF2": [10.2, 10.6, 10.8], "r²SCAN+rVV10": [9.8, 10.3, 10.6], "optB88-vdW": [9.1, 9.7, 10.1], "RPBE": [7.9, 8.7, 9.2], "range": [2.3, 1.9, 1.6], "range_without_RPBE": [1.1, 0.9, 0.7]}}, "backward": {"rev-vdW-DF2_zero_point_change_to_the_top_eV": -0.01, "rev-vdW-DF2_prefactor_over_the_top_at_300_°C_per_s": "3.7e+12", "log10_rate_constant_per_s": {"rev-vdW-DF2": [5.9, 7.1, 7.9], "r²SCAN+rVV10": [6.0, 7.2, 8.0], "optB88-vdW": [5.7, 6.9, 7.8], "RPBE": [7.3, 8.2, 8.9], "range": [1.6, 1.3, 1.1], "range_without_RPBE": [0.3, 0.3, 0.2]}}}, "in_rev-vdW-DF2": {"apart": {"cyclo[CH(Si)CHCHCHCH]*": "Si to 2 Mo and 2 Si", "(Cp)*": "C to 1 Mo; C to 1 Si", "Si*": "Si to 3 Mo and 1 Si"}, "along_the_path": {"before": {"eV_against_the_top_on_the_structures_mesh": -0.1, "parting_Si1–C2_Å": 1.97, "bonded": "Si to 3 Mo and 2 Si"}, "top": {"eV_against_the_top_on_the_structures_mesh": 0.0, "parting_Si1–C2_Å": 2.19, "bonded": "Si to 3 Mo and 2 Si; C to 1 Si"}, "after": {"eV_against_the_top_on_the_structures_mesh": -0.12, "parting_Si1–C2_Å": 3.1, "bonded": "Si to 3 Mo and 3 Si; C to 1 Si"}}, "at_the_top": {"bonds_to_the_slab_Å": {"Si1–Si(s)": [2.36, 2.81], "Si1–Mo(s)": [2.48, 2.71, 2.82], "C6–Si(s)": [2.31]}, "own_bonds_Å": {"Si1–C2": 2.19, "C2–C4": 1.43, "C4–C6": 1.42, "C6–C8": 1.45, "C2–C10": 1.46, "C8–C10": 1.37}, "bader_charge_e": -0.2, "bader_charges_e": {"Si1": 0.19, "C2": -0.28, "C4": -0.08, "C6": -0.22, "C8": -0.03, "C10": -0.04}, "work_function_eV": {"clean": 4.7, "with_it": 4.35}, "d_band_centre_of_the_bonded_atoms_when_clean_eV": -0.36, "largest_move_of_a_slab_atom_Å": 0.12, "wavenumbers_cm-1": "81i 67 76 95 136 153 209 296 311 529 558 729 765 796 807 815 868 888 968 992 1035 1043 1097 1236 1318 1334 1379 1486 3077 3092 3122 3123 3140", "structure_Å": "Si1 0.00 0.00 0.85; C2 -0.62 0.44 2.91; H3 0.34 0.77 3.30; C4 -1.62 1.36 2.44; H5 -1.46 2.39 2.15; C6 -2.86 0.65 2.38; H7 -3.83 1.15 2.31; C8 -2.64 -0.65 2.98; H9 -3.41 -1.42 3.09; C10 -1.32 -0.77 3.31; H11 -0.83 -1.66 3.70; Mo(s) -0.67 1.03 -1.57; Mo(s) 1.35 -0.40 -1.59; Mo(s) -1.09 -1.71 -0.57; Si(s) 1.38 1.77 0.12; Si(s) -2.70 0.26 0.10"}}, "run_times": ["a search for a fragment's poses with the learned potential PET-MAD (83 atoms): 730 s on 16 vCPUs (Intel Xeon).", "a search for a step's saddles with the learned potential PET-MAD (83 atoms): 1,236 s on 16 vCPUs (AMD EPYC).", "rev-vdW-DF2 search for a saddle and its ends in our DFT code, with the learned potential PET-MAD choosing the steps, 2 runs (83 atoms): 634 to 970 s each on 16 vCPUs (AMD EPYC, Intel Xeon).", "rev-vdW-DF2 relaxation of a slab in our DFT code (72 atoms): 31 s on 16 vCPUs (AMD EPYC).", "rev-vdW-DF2 single point on a slab in our DFT code, with a search for lower electronic states, 3 runs (72 to 83 atoms): 15 to 328 s each on 16 vCPUs (AMD EPYC).", "r²SCAN+rVV10 single point on a slab in our DFT code, with a search for lower electronic states, 2 runs (72 to 83 atoms): 108 to 118 s each on 16 vCPUs (AMD EPYC).", "optB88-vdW single point on a slab in our DFT code, with a search for lower electronic states, 2 runs (72 to 83 atoms): 43 to 63 s each on 16 vCPUs (AMD EPYC).", "RPBE single point on a slab in our DFT code, with a search for lower electronic states, 2 runs (72 to 83 atoms): 35 to 90 s each on 16 vCPUs (AMD EPYC, Intel Xeon).", "searches for saddles and their ends with a learned potential, and not DFT (83 atoms): 20 s on one shared H100.", "rev-vdW-DF2 force constants of an adsorbate by finite differences in our DFT code, 2 runs (83 atoms): 1,413 to 1,414 s each on 16 vCPUs (AMD EPYC, Intel Xeon)."]}